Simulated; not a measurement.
{"reaction": "RuF3 → RuF2 + F", "what": "Loss of F from ruthenium trifluoride as a radical, in the gas", "about": "Each species is calculated as one uncharged molecule in vacuum, in its lowest form found, whatever its form in a real solid, liquid or vapour. Molecules are chosen to fill series, and some have never been made.", "series": ["Loss of F from MF3 as a radical, in the gas", "Loss of X from RuX3 as a radical, in the gas", "Loss of F from RuFₙ as a radical, in the gas"], "method": {"program": "The DFT code, in Gaussian basis sets, with all electrons and scalar relativity (X2C).", "structures": "Shapes, conformers and spins were searched with the learned potential OrbMol-v2. The lowest few of each spin were then relaxed in PBE0-D3(BJ), which also gave the harmonic vibrations. That used x2c-TZVPPall on C and H, and the energies' basis on other atoms.", "energies": "Single points on those structures, each with a search for lower electronic states, in x2c-TZVPPall (quadruple zeta from K on) with added diffuse functions, and with no counterpoise correction. Open shells are unrestricted, and so is a singlet where that lowers it. Each species has the spin that is lowest in ωB97M-V, which is the main method. ωB97M(2) is a double hybrid. Its second-order term can fail badly for a partly filled d shell, above all in the first row.", "CCSD(T)": "On restricted Hartree–Fock orbitals, in x2c-TZVPPall, plus MP2's change on going to x2c-QZVPPall with added diffuse functions. Hf to Hg instead have cc-pwCVTZ-PP and cc-pwCVQZ-PP, with core potentials. The valence is correlated, with any shells just under it, and the rest is frozen. It isn't extrapolated to a complete basis.", "thermal_terms": "An ideal gas at 1 bar, of rigid rotors with PBE0-D3(BJ)'s unscaled harmonic vibrations. The entropy of modes under about 100 cm⁻¹ is damped by Grimme's formula. Only one conformer counts, so entropies and free energies of floppy molecules are rough. All the methods share these terms, and the spin–orbit shift.", "charges_and_bond_orders": "Intrinsic charges and spin populations come from the DFT code's own form of intrinsic atomic orbitals, and bond orders are Wiberg–Mayer indices in similar orbitals.", "spin_orbit_coupling": "Its shift is that of self-consistent two-component PBE0, in a triple-zeta basis with spin–orbit core potentials on heavy atoms. A light degenerate radical has its first-order lowering instead, and a free F, Cl or Br atom has its hydride's shift plus that lowering (an atom's from the DFT code's built-in PBE atom)."}, "check_against_measurements": "This reaction counts as unchecked, as the check had too few cases like it. On 30 measured transition metals' bond enthalpies (nearly all to F, Cl or methyl, and none of them to Zr or Hf), ωB97M-V is off by a mean of 18 kJ/mol (4.8%), and passes the marks that were set beforehand.", "check_of_the_search": "Of 139 random reactions that were searched again, with 2.5 times the effort and other random starts, 0 of 263 species and 2 of 32 saddles came out over 4 kJ/mol lower. The largest fall in a barrier was 41 kJ/mol (13%). The reaction enthalpies moved by a mean of 0.1 kJ/mol (0.04%). That leaves out 1 whose repeat hadn't ended.", "doubts": ["Some of these results are doubtful; see the notes after them."], "products_less_reactants": {"enthalpy_at_298_K_kJ_per_mol": {"ωB97M-V": 313.9, "PBE0-D3(BJ)": 310.9, "r²SCAN-D4": 343.7, "ωB97M(2)": 315.7, "CCSD(T)": 300.2}, "agreement": "The 5 values agree on its sign. They span 44 kJ/mol, or 14% of ωB97M-V's.", "its_parts_kJ_per_mol": {"ωB97M-V electronic energy": 317.0, "spin–orbit shift": -1.7, "PBE0-D3(BJ) zero-point energy": -5.7, "heating to 298 K": 4.2}, "PBE0-D3(BJ)_entropy_at_298_K_J_per_mol_K": 107, "ωB97M-V_Gibbs_energy_at_1_bar_kJ_per_mol": {"298 K": 282, "500 K": 260, "700 K": 237}, "D3(BJ)_dispersion's_part_of_PBE0's_value_kJ_per_mol": 1.8}, "the_broken_bond_in_PBE0-D3(BJ)": {"ligand": "F", "distances_Å": {"Ru–F": 1.857}, "bond_order": 0.76, "relaxed_force_constant_N_per_m": 408, "ligand's_intrinsic_charge_e": -0.5, "ligand's_Bader_charge_e": -0.56, "electronic_energy_to_part_the_unrelaxed_fragments_kJ_per_mol": 323, "their_relaxation_afterwards_kJ_per_mol": {"the rest": -9, "the ligand": 0}}, "ceilings_on_the_rate": {"method": "A rough ceiling, as no path was searched: the equilibrium constant, times the rate at which the two products would rejoin if every collision of hard spheres 5 Å across did so, and at most kT/h. A barrier to rejoining, a change of spin or the need to line up makes the real rate lower, perhaps by powers of ten. It's the forward rate alone, in the high-pressure limit, so a small molecule at a reactor's pressure can be far slower, and a surface far faster. The rates aren't checked against measurements, and an error of 10 kJ/mol changes one 8-fold at 300 °C. The methods share their entropies, whose error can be tenfold too, and isn't in the spread.", "200 °C": {"log10_of_the_rate_per_s": {"ωB97M-V": -19.0, "PBE0-D3(BJ)": -18.7, "r²SCAN-D4": -22.3, "ωB97M(2)": -19.2, "CCSD(T)": -17.5}, "spread_across_methods_in_powers_of_ten": 4.8, "in_ωB97M-V": {"set_by": "the products' parting", "ΔH_kJ_per_mol": 316, "log10_of_the_prefactor_of_exp(−ΔH/RT)_per_s": 15.9}}, "300 °C": {"log10_of_the_rate_per_s": {"ωB97M-V": -13.0, "PBE0-D3(BJ)": -12.7, "r²SCAN-D4": -15.7, "ωB97M(2)": -13.1, "CCSD(T)": -11.7}, "spread_across_methods_in_powers_of_ten": 4.0, "in_ωB97M-V": {"set_by": "the products' parting", "ΔH_kJ_per_mol": 317, "log10_of_the_prefactor_of_exp(−ΔH/RT)_per_s": 15.9}}, "400 °C": {"log10_of_the_rate_per_s": {"ωB97M-V": -8.7, "PBE0-D3(BJ)": -8.5, "r²SCAN-D4": -11.0, "ωB97M(2)": -8.9, "CCSD(T)": -7.7}, "spread_across_methods_in_powers_of_ten": 3.4, "in_ωB97M-V": {"set_by": "the products' parting", "ΔH_kJ_per_mol": 318, "log10_of_the_prefactor_of_exp(−ΔH/RT)_per_s": 16.0}}}, "species": [{"species": "RuF3", "name": "ruthenium trifluoride", "formula": "F3Ru", "spin": "quartet", "⟨S²⟩_in_ωB97M-V": 3.758, "spins_tried": ["doublet", "quartet", "sextet"], "electronic_energies_of_other_low_spins_over_this_one_kJ_per_mol": {"doublet": {"ωB97M-V": 34.8, "PBE0-D3(BJ)": 48.3, "r²SCAN-D4": 55.3, "ωB97M(2)": 33.1}}, "starts_relaxed": {"by the learned potential": 54, "by DFT, until clearly higher": 15}, "in_PBE0-D3(BJ)": {"bonds_to_the_centre": [{"ligand": "F", "count": 1, "distances_Å": {"Ru–F": 1.857}, "bond_order": 0.76, "relaxed_force_constant_N_per_m": 408, "ligand's_intrinsic_charge_e": -0.5}, {"ligand": "F", "count": 2, "distances_Å": {"Ru–F": 1.842}, "bond_order": 0.71, "relaxed_force_constant_N_per_m": 435, "ligand's_intrinsic_charge_e": -0.53}], "angles_degrees": {"F–Ru–F": [98, 163]}, "centre's_charge_e": {"intrinsic": 1.57, "Bader": 1.77}, "centre's_intrinsic_spin_population": 2.6, "dipole_moment_D": 2.51, "highest_filled_level_eV": -8.29, "orbital_gap_eV": 3.76, "zero_point_energy_kJ_per_mol": 15.0, "entropy_at_298_K_J_per_mol_K": 321, "strongest_harmonic_infrared_bands_[cm⁻¹,km/mol]": [[144, 18], [194, 13], [645, 77], [678, 16], [700, 289]], "atoms_Å": "Ru 0.000 0.000 0.000; F 0.386 1.091 -1.453; F 1.616 0.137 0.873; F -1.727 -0.450 -0.456"}}, {"species": "RuF2", "name": "ruthenium difluoride", "formula": "F2Ru", "spin": "quintet", "⟨S²⟩_in_ωB97M-V": 6.007, "spins_tried": ["singlet", "triplet", "quintet"], "electronic_energies_of_other_low_spins_over_this_one_kJ_per_mol": {"broken-symmetry triplet (a mixture of spins, with ⟨S²⟩ = 2.52 in ωB97M-V)": {"ωB97M-V": 53.8, "PBE0-D3(BJ)": 63.1, "r²SCAN-D4": 63.2, "ωB97M(2)": 64.3}}, "starts_relaxed": {"by the learned potential": 26, "by DFT, until clearly higher": 9}, "in_PBE0-D3(BJ)": {"bonds_to_the_centre": [{"ligand": "F", "count": 2, "distances_Å": {"Ru–F": 1.87}, "bond_order": 0.67, "relaxed_force_constant_N_per_m": 394, "ligand's_intrinsic_charge_e": -0.59}], "angles_degrees": {"F–Ru–F": [180]}, "centre's_charge_e": {"intrinsic": 1.19, "Bader": 1.31}, "centre's_intrinsic_spin_population": 3.65, "dipole_moment_D": 0.0, "highest_filled_level_eV": -7.98, "orbital_gap_eV": 4.25, "zero_point_energy_kJ_per_mol": 9.3, "entropy_at_298_K_J_per_mol_K": 269, "strongest_harmonic_infrared_bands_[cm⁻¹,km/mol]": [[137, 34], [679, 265]], "atoms_Å": "Ru 0.000 0.000 0.000; F -1.536 0.461 0.962; F 1.536 -0.461 -0.962"}}, {"species": "F", "name": "fluorine atom", "formula": "F", "smiles": "[F]", "spin": "doublet", "⟨S²⟩_in_ωB97M-V": 0.752}], "notes_on_the_results": {"doubts": ["RuF2 has a degenerate ground state, whose spin–orbit lowering (about 12 kJ/mol to first order) is treated only roughly, and may be missed in part or wholly. Every method shares that error."]}, "run_times": ["search over shapes, conformers and spins, with the learned potential OrbMol-v2, 2 runs (3 to 4 atoms): 15 to 21 s each on 4 vCPUs (AMD EPYC).", "PBE0-D3(BJ) relaxations and vibrations, in the DFT code, 3 runs (1 to 4 atoms): 4 to 1,426 s each on 4 vCPUs (AMD EPYC).", "single points in four functionals, with PBE0's charges and bond orders, in the DFT code, 5 runs (1 to 4 atoms): 3 to 117 s each on 4 vCPUs (AMD EPYC).", "PBE0 single points without and with spin–orbit coupling, in the DFT code, 3 runs (2 to 4 atoms): 3 to 35 s each on 4 vCPUs (AMD EPYC).", "CCSD(T) in a triple-zeta basis, and MP2 in a quadruple-zeta one, in the DFT code (4 atoms): 167 s on 8 vCPUs (AMD EPYC).", "CCSD(T) in a triple-zeta basis, and MP2 in a quadruple-zeta one, in the DFT code, 2 runs (1 to 3 atoms): 4 to 36 s each on 4 vCPUs (AMD EPYC).", "PBE0-D3(BJ) single points of the two unrelaxed fragments, in the DFT code (3 atoms): 11 s on 4 vCPUs (AMD EPYC)."]}